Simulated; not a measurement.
{"formula": "MgMnPd14", "space_group": "P4/mmm", "property": "magnetocrystalline anisotropy and orbital moments", "method": {"name": "r²SCAN with spin–orbit coupling, in the projected form, by second variation, summed by tetrahedra", "program": "dft", "known_error": "On 20 ferromagnetic metals in our tests, given their measured structures and orders, it had the measured easy direction for 16 and the anisotropy constant within a factor of two for 10, but another order can reverse its sign. r²SCAN has no unique form for spins that can tilt. On 60 random magnets with small cells, in the DFT code but with smearing, older PAW data and coarser k-meshes, the spin–orbit part in its multicollinear form, which we trust less, differed from the projected form's by a median of 21%, and had the other sign for 6. In the projected form, second variation came within 10% of self-consistent runs for 56 of the 58 of those that had both."}, "notes": ["The anisotropy is for 0 K, and includes the dipolar energy. We haven't tested the orbital moments against measurements.", "An element's sites are numbered as they come in the structure.", "The remaining notes are on the crystal's structure and ground state.", "r²SCAN can give a metal moments that are too large, or that the real one lacks, and can choose the wrong order."], "caution": "Some of these results are doubtful; see the notes after them.", "structure": {"cell": {"a": 5.519, "c": 7.856}, "sites": [["Mg", "1a", 0, 0, 0], ["Mn", "1c", 0.5, 0.5, 0], ["Pd", "1b", 0, 0, 0.5], ["Pd", "1d", 0.5, 0.5, 0.5], ["Pd", "2e", 0, 0.5, 0.5], ["Pd", "2f", 0, 0.5, 0], ["Pd", "8r", 0.2508, 0.2508, 0.2472]], "relaxed_in": "r²SCAN", "starting_structure": "a calculated one from the Alexandria database"}, "values": {"anisotropy_constant_MJ_per_m3": -0.14, "anisotropy_energy_meV_per_magnetic_atom": -0.2, "easy_plane_at_right_angles_to": "c", "direction_is_clear_of_the_k_point_error": false, "spin_magnetisation_T": 0.36, "orbital_moments_μB": {"spins along c": {"Mn": 0.013, "Pd1": 0.013, "Pd2": 0.031, "Pd3": 0.026, "Pd4": 0.017, "Pd5": 0.028}, "spins along a": {"Mn": 0.015, "Pd1": 0.013, "Pd2": 0.038, "Pd3": 0.031, "Pd4": 0.023, "Pd5": 0.026}}}, "ground_state": {"method": "r²SCAN", "program": "dft", "energy_above_hull_meV_per_atom": 8, "magnetic_order": "ferromagnetic"}, "notes_on_the_results": {"notes": ["Spin–orbit coupling is added to the collinear state by second variation. In r²SCAN the spin moments within atomic spheres are Mn 4.19, Pd1 0.06, Pd2 0.20, Pd3 0.25, Pd4 0.27, Pd5 0.26 μB.", "The spins come out lying in the plane at right angles to c. Along c they cost 0.205 meV per magnetic atom more, so K = −0.137 MJ/m³, to within about 0.072 from the k-points and how they are summed. K is too near its error, so which direction is easier isn't settled.", "In meV per magnetic atom, the energy along a less that along c is made of −0.198 from spin–orbit coupling in second variation with smearing, +0.004 from removing the smearing and −0.010 from the dipolar fields between the atoms (without a sample's shape). Half the change in each element's spin–orbit energy is Mg +0.000, Mn −0.054, Pd −0.084. That splits what two elements cause together equally between them, and would add up to the first part if second order were exact.", "Orbital moments are means over a site's atoms, projected on orthogonalised (Löwdin) atomic orbitals, in second variation, and positive where parallel to the atom's spin.", "The anisotropy field 2|K|/M would be 0.94 T, but no field, magnetic hardness or energy product is given as a value, since K's sign isn't settled.", "The dipolar part is summed over the spin density of the run without spin–orbit coupling. It leaves out each atom's field on itself, taking an atom to be all the points that lie nearest to it. With touching spheres as the atoms, it would be −0.011 meV per magnetic atom, in place of −0.010.", "In its projected form, r²SCAN sees the spin density only along the direction that is being tested, so a tilt of the spins away from that direction has no exchange field.", "The finest k-mesh has 1,960 points. The directions' energies are summed on it by tetrahedra, which have no smearing but converge more slowly with the k-mesh. The density, the spin and orbital moments and the elements' shares have a Gaussian smearing of 0.1 eV. The PAW data and the cutoff, of 528 eV, are the defaults of the DFT code."]}, "run_times": {"this_property": ["r²SCAN single point (16 atoms, 245 k-points, spin-polarised): 28 s on 8 vCPUs (Intel Xeon).", "NumPy and SciPy, dipolar sum over the spin density: 7 s on 8 vCPUs (Intel Xeon).", "r²SCAN single point with force-theorem magnetic anisotropy, continued from the converged state (16 atoms, 245 k-points, 1,960-point k-mesh for the non-self-consistent bands, spin-polarised): 6.5 min on 8 vCPUs (Intel Xeon).", "Together these used 57 vCPU-minutes."]}}